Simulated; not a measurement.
{"step": "SiH2SiH2* → 2 SiH2*", "covered_by": "Si*, 15 in the cell, or 12.8 a nm²", "face": "CoSi(100)", "about": "Part of a network of reactions for the thermal atomic layer deposition of CoSi on itself. The slab was cut from the crystal at rev-vdW-DF2's lattice (a = 4.419 Å), and is 7.5 Å thick, with its lowest 50% of atoms held and Co and Si outermost. In rev-vdW-DF2 it had the lowest surface energy, by only 1 to 3%, of 29 endings of 6 low-index faces that aren't polar, each in its smallest cell, at chemical potentials midway between those of the film's equilibria with its two neighbouring solids. In rev-vdW-DF2's tests of this slab with Cl, CO and an adatom, a finer k-mesh than the energies' moved an energy of adsorption by up to 0.008 eV (0.5%), a wider cell (where the site was the same) by 0.005 eV (0.3%), and more held layers by 0.01 eV (0.7%), where the percentages are of those energies' mean size. The clean slab has no moment in rev-vdW-DF2, but r²SCAN+rVV10 has a magnetic state that is 20 meV an atom lower, which isn't used.", "method": "Plane-wave PAW DFT in our DFT code. rev-vdW-DF2 made the structures and vibrations, from starts that learned potentials proposed, and r²SCAN+rVV10, optB88-vdW and RPBE are single points on those structures. optB88-vdW is close kin to rev-vdW-DF2, so their agreement shows little. RPBE has no dispersion, so it binds large fragments too weakly, to the slab and to each other. A star marks what is adsorbed. Energies are electronic, with no zero-point energy unless they say so. PET-MAD ran with D3 dispersion. The slab is Co48Si48, with its lowest 48 atoms held, in a cell of 1.17 nm² by 25 Å, with a dipole correction. Its k-mesh is 2×2 shifted for structures and 3×3 for energies, which are extrapolated from a Gaussian smearing of 0.2 eV. Each energy had a search for lower electronic states. rev-vdW-DF2's also tested for a magnet, and the other methods have spin only where it found one. In a bond or a structure the slab's atoms are marked (s) and the layer's (l), and z is from the slab's highest atom under the layer alone. Atoms count as bonded within 1.22 times the sum of their covalent radii plus 0.1 Å, and hollows of different stacking aren't told apart. Wavenumbers are with the slab held still, so by the reduced mass the stretch of a bond to one of its atoms is too low, by up to about half where that atom is much the lighter. The layer is held still too, so the stretch of a heavy atom's bond to one of its light atoms can be several times too low. The layer serves as the surface. Its atoms stay near their places in the lowest arrangement found in which all touch the slab, and none of the slab's moves by over about 1.8 Å. Each energy is taken against that layer alone. Whatever the equation names is added to the whole layer. Whether such a layer would form, or last at a process's temperature, isn't tested here. Each reactant and product is at its lowest found, in a cell of its own with the whole layer.", "the_layer_alone_in_rev-vdW-DF2": {"copies_by_their_bonds": {"Si to 1 Co and 1 Si": 6, "Si to 1 Co": 6, "Si to 1 Co and 2 Si": 3}, "contacts_of_bonding_length_between_copies": {"Si–Si": 21}}, "search": "The learned potential PET-MAD began 18 scans and 40 guesses with the bonds half made, and refined the lowest. DFT tried 2 of its lowest paths, and a lower one may exist. Moves between sites are taken to be faster than the step.", "known_errors": ["Against 15 barriers of small molecules on Ru, Rh, Ir and NiAl, derived from measurements (three are those of functionals that match molecular beams, one of them RPBE), the mean absolute error was 0.41 eV (46% of the mean size) in rev-vdW-DF2, 0.50 (55%) in r²SCAN+rVV10, 0.35 (39%) in optB88-vdW and 0.16 (18%) in RPBE. On average rev-vdW-DF2 put the 7 from the gas 0.56 eV (77%) too low, the 5 splittings on the surface 0.29 eV (31%) too low and the 3 recombinations 0.28 eV (22%) too high. In rev-vdW-DF2, 29 differences between them of over 0.2 eV (0.87 on average) were 58% off, and 86% had the right sign. So rev-vdW-DF2 missed our pass mark (0.2 eV and 25%, with differences under 50% off and 85% right in sign). RPBE met it. Trends between faces are barely tested. No measured case had a halogen, a precursor or a large ligand, or was on Mo or a silicide.", "That check is of clean faces. Among spectators only two values were checked, water's binding among O on Ru and CO's barrier to burning among O on Rh (with 0.44 of a layer, against the measured 0.5), and the mean absolute error was 0.18 eV (20% of the mean size) in rev-vdW-DF2, 0.33 (37%) in r²SCAN+rVV10, 0.18 (21%) in optB88-vdW and 0.27 (30%) in RPBE. These are too few for a pass.", "A lower arrangement may exist. A fragment that is no step's reactant has seldom had such a start.", "Of 161 random states and tops on covered faces, a search twice as long from another seed found one lower by over 0.1 eV for 29 (18%), by 1.12 eV at most, and only a higher one for 25. It found one for 1 of the 2 that had none.", "In 14 random cases with no spin in the narrower cells, VASP's r²SCAN+rVV10 gave the saddles' heights over their two ends within 0.008 eV of this program's on average (1.0% of their mean size), and 0.04 eV at worst."], "outcome": "The top is a saddle that was converged on DFT's forces, with a negative curvature along its mode. DFT relaxations from its two sides gave the structures before and after it. Those could stop at 0.05 eV/Å, so either may be a shelf and no true minimum.", "top_above_the_reactants_eV": {"covered": {"rev-vdW-DF2": 1.15, "r²SCAN+rVV10": 1.17, "optB88-vdW": 1.26, "RPBE": 1.22, "range": "0.11 eV, 9% of their mean size (0.11 eV without RPBE)"}, "clean": {"rev-vdW-DF2": 0.64, "r²SCAN+rVV10": 0.77, "optB88-vdW": 0.58, "RPBE": 0.62}}, "top_above_the_products_eV": {"covered": {"rev-vdW-DF2": 1.0, "r²SCAN+rVV10": 1.14, "optB88-vdW": 1.07, "RPBE": 1.06, "range": "0.14 eV, 13% of their mean size (0.14 eV without RPBE)"}, "clean": {"rev-vdW-DF2": 0.38, "r²SCAN+rVV10": 0.64, "optB88-vdW": 0.24, "RPBE": 0.3}}, "reaction_energy_eV": {"covered": {"rev-vdW-DF2": 0.15, "r²SCAN+rVV10": 0.03, "optB88-vdW": 0.2, "RPBE": 0.15, "range": "0.17 eV, 128% of their mean size (0.17 eV without RPBE)", "signs": "too near zero to tell"}, "clean": {"rev-vdW-DF2": 0.26, "r²SCAN+rVV10": 0.13, "optB88-vdW": 0.34, "RPBE": 0.32}}, "rise_of_the_top_from_the_clean_face_eV": {"rev-vdW-DF2": 1.88, "r²SCAN+rVV10": 2.17, "optB88-vdW": 1.68, "RPBE": 1.62, "range": "0.55 eV, 30% of their mean size (0.49 eV without RPBE)", "signs": "agree"}, "rates": {"about": "By transition-state theory, at kT/h over the highest in free energy of the top and the two sides, with no tunnelling, diffusion or count of equivalent paths. Where two fragments meet, a constant is per site, and is to be multiplied by both coverages. The adsorbate's atoms vibrate harmonically on a rigid slab, with imaginary modes and those under 50 cm⁻¹ raised to that, which understates the entropy of what is loosely bound. They leave out the layer's own vibrations and the entropy of its arrangements.", "°C": [200, 300, 400], "forward": {"rev-vdW-DF2_zero_point_change_to_the_top_eV": -0.06, "rev-vdW-DF2_prefactor_over_the_top_at_300_°C_per_s": "7.2e+12", "log10_rate_constant_per_s": {"rev-vdW-DF2": [1.2, 3.3, 4.8], "r²SCAN+rVV10": [0.9, 3.1, 4.6], "optB88-vdW": [0.0, 2.3, 3.9], "RPBE": [0.5, 2.7, 4.3], "range": [1.2, 1.0, 0.9], "range_without_RPBE": [1.2, 1.0, 0.9]}}, "backward": {"rev-vdW-DF2_zero_point_change_to_the_top_eV": -0.05, "rev-vdW-DF2_prefactor_over_the_top_at_300_°C_per_s": "1.4e+13", "log10_rate_constant_per_s": {"rev-vdW-DF2": [2.9, 4.7, 6.0], "r²SCAN+rVV10": [1.4, 3.5, 5.0], "optB88-vdW": [2.2, 4.2, 5.6], "RPBE": [2.3, 4.2, 5.6], "range": [1.5, 1.2, 1.0], "range_without_RPBE": [1.5, 1.2, 1.0]}}}, "in_rev-vdW-DF2": {"apart": {"SiH2SiH2*": "Si to 1 Si (×2)", "SiH2*": "Si to 2 Si"}, "along_the_path": {"before": {"eV_against_the_top_on_the_structures_mesh": -0.85, "parting_Si1–Si4_Å": 2.42, "bonded": "Si to 1 Si (×2)"}, "top": {"eV_against_the_top_on_the_structures_mesh": 0.0, "parting_Si1–Si4_Å": 3.07, "bonded": "Si to 2 Si; Si to 1 Si"}, "after": {"eV_against_the_top_on_the_structures_mesh": -0.78, "parting_Si1–Si4_Å": 4.47, "bonded": "Si to 2 Si (×2)"}}, "at_the_top": {"bonds_to_the_slab_Å": {"Si1–Si(l)": [2.38, 2.44], "Si4–Si(l)": [2.31]}, "own_bonds_Å": {"Si1–H2": 1.49, "Si1–H3": 1.5, "Si4–H5": 1.5, "Si4–H6": 1.51}, "bader_charge_e": -0.08, "bader_charges_e": {"Si1": 1.27, "H2": -0.63, "H3": -0.63, "Si4": 1.19, "H5": -0.64, "H6": -0.64}, "work_function_eV": {"the_layer_alone": 4.51, "with_it": 4.48}, "wavenumbers_cm-1": "155i 79 98 152 269 288 296 376 435 466 475 549 842 890 2071 2106 2112 2150", "structure_Å": "Si1 0.00 0.00 3.97; H2 -0.38 1.00 5.01; H3 0.90 -1.08 4.50; Si4 -2.42 -1.88 4.19; H5 -3.51 -0.86 4.33; H6 -2.69 -2.97 5.18; Si(l) -1.07 -0.10 1.84; Si(l) 1.26 1.03 2.16; Si(l) -1.90 -2.30 1.97"}}, "notes_on_the_results": {"doubts": ["SiH2SiH2* moves an atom of the slab or the layer by 1.0 Å, so it doesn't simply lie on the face as that was cut."]}, "run_times": ["a search for a fragment's layers with the learned potential PET-MAD (120 atoms): 4,148 s on 16 vCPUs (AMD EPYC).", "anneals by molecular dynamics, and relaxations with a learned potential, and not DFT (111 atoms): 168 s on one shared H100.", "relaxations with a learned potential, and not DFT (111 atoms): 1 s on one shared H100.", "rev-vdW-DF2 relaxation of a slab in our DFT code, 4 runs (111 atoms): 69 to 217 s each on 16 vCPUs (AMD EPYC, Intel Xeon).", "rev-vdW-DF2 single point on a slab in our DFT code, with a search for lower electronic states, 4 runs (111 to 117 atoms): 29 to 865 s each on 16 vCPUs (AMD EPYC, Intel Xeon).", "a search for a fragment's poses with the learned potential PET-MAD (117 atoms): 370 s on 16 vCPUs (Intel Xeon).", "a search for a step's saddles with the learned potential PET-MAD (117 atoms): 1,446 s on 16 vCPUs (AMD EPYC).", "rev-vdW-DF2 search for a saddle and its ends in our DFT code, with the learned potential PET-MAD choosing the steps (117 atoms): 4,070 s on 16 vCPUs (Intel Xeon).", "r²SCAN+rVV10 single point on a slab in our DFT code, with a search for lower electronic states, 2 runs (111 to 117 atoms): 172 to 332 s each on 16 vCPUs (AMD EPYC, Intel Xeon).", "optB88-vdW single point on a slab in our DFT code, with a search for lower electronic states, 2 runs (111 to 117 atoms): 57 to 195 s each on 16 vCPUs (AMD EPYC, Intel Xeon).", "RPBE single point on a slab in our DFT code, with a search for lower electronic states, 2 runs (111 to 117 atoms): 60 to 119 s each on 16 vCPUs (AMD EPYC, Intel Xeon).", "rev-vdW-DF2 force constants of an adsorbate by finite differences in our DFT code (117 atoms): 615 s on 16 vCPUs (AMD EPYC)."]}